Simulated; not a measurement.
{"formula": "Pr2O3", "space_group": "P-3m1", "property": "an insulator's optical gap, which is its quasiparticle gap less the exciton's binding", "method": {"name": "G₀W₀ with the Bethe–Salpeter equation, starting from the crystal as relaxed in r²SCAN", "program": "dft", "as_run": ["Optical gap by G₀W₀ and the Bethe–Salpeter equation, in the DFT code, from r²SCAN's states on its structure from r²SCAN. Spin–orbit coupling, phonons and the ions' screening are left out."], "by_quantity": ["optical gap: G₀W₀ and the Bethe–Salpeter equation, for the lowest exciton, which may be dark or indirect; estimated for the indirect exciton, with the direct one at 5.55 eV"], "in_general": "The lowest singlet exciton's binding energy is taken off G₀W₀'s gap from r²SCAN, which copper can make 1 eV too low. Spin–orbit coupling, phonons and the ions' screening are left out. The result missed 45 measured optical gaps above 3 eV by 0.4 eV on average, against HSE06's 0.8. It was 0.3 eV too high in d⁰ and f⁰ oxides under 5 eV, probably partly because our basis is incomplete, and averaged 0.3 too low above 5 eV. The DFT code calculates the quasiparticle levels and solves the equation. Our own scripts extrapolate both in k-points and basis, subtract the binding from the gap, and use the Wannier–Mott formula for an exciton that is too wide.", "caveats": ["No parameter was fitted to measurement, but r²SCAN is G₀W₀'s usual start here because it came nearest to measured gaps in tests, which may have included this crystal.", "A structure of 1926 has it in P321. This is the accepted one, in P-3m1.", "Our PAW files hold the 4f electrons of Pr in the core, as those of a trivalent ion, so its 4f moments and levels are left out unless a method treats that shell by name."]}, "notes": ["Optical gap by G₀W₀ and the Bethe–Salpeter equation, in the DFT code, from r²SCAN's states on its structure from r²SCAN. Spin–orbit coupling, phonons and the ions' screening are left out.", "The 4f electrons of Pr are held in the core, so this is the gap between the other bands, and any 4f level inside it is missed. There is no harder PAW file with that core, so every run has the usual one for Pr."], "values": {"optical_gap_by_G₀W₀_and_the_Bethe–Salpeter_equation_in_eV": "5.17 (estimated for the indirect exciton, with the direct one at 5.55 eV)", "energy_of_the_lowest_direct_exciton_by_G₀W₀_and_the_Bethe–Salpeter_equation_in_eV": 5.55, "excess_of_the_least_direct_gap_over_the_band_gap_by_G₀W₀_before_the_exciton_in_eV": 0.38, "binding_energy_of_the_exciton_that_the_optical_gap_counts_in_eV": 0.52, "band_gap_by_G₀W₀_before_the_exciton_in_eV": 5.69, "is_found_to_have_a_dark_or_weak_lowest_exciton_with_no_bright_line_within_0.4_eV_(counted_as_no_if_its_brightness_isn't_calculated)": false}, "structure": {"cell": {"a": 3.895, "c": 6.087}, "sites": [["Pr", "2d", "1/3", "2/3", 0.2475], ["O", "1a", 0, 0, 0], ["O", "2d", "1/3", "2/3", 0.6453]], "relaxed_in": "r²SCAN", "starting_structure": "a calculated one from the Materials Project"}, "notes_on_the_results": {"notes": ["Band gap by G₀W₀: 5.69 eV, indirect, from Γ to K. The least direct gap is 6.07 eV, at K.", "On r²SCAN's bands, all moved by one shift, the equation binds the lowest singlet exciton by 0.55 eV below the least direct gap, with an electronic permittivity of 4.10 in the random-phase approximation, after numerical corrections to the 0.55 and 0.54 eV that meshes of 192 and 405 k-points give. On G₀W₀'s own levels, by a run on a coarse mesh, that becomes 0.52 eV.", "The lowest singlet is dark, with an oscillator strength under 0.0001 per nm³. It sets the optical gap all the same, since it can still absorb a little, by itself or with a phonon. The first bright line lies about 101 meV above it.", "Optical gap: 5.17 eV, with a numerical error of about 0.07 eV. That is an estimate of the indirect exciton's energy. Only the direct exciton is calculated, which lies at 5.55 eV, and the indirect one is taken to be bound as strongly. A compact exciton gains less from an indirect gap, so the real edge may lie somewhat higher. Light makes an indirect exciton only with a phonon, so absorption begins weakly."], "on_the_method": {"caveats": ["Optical gap: 5.17 eV, with a numerical error of about 0.07 eV. That is an estimate of the indirect exciton's energy."], "uncertainty_of_the_calculation": {"optical gap": "0.07 eV"}}}, "run_times": {"this_calculation": ["G₀W₀@r²SCAN quasiparticle energies with their ground state, 6 runs (5 atoms): from 5 s (9 k-points, 202 bands, 100 eV screening cutoff) to 4.8 min (9 k-points, 1,473 bands, 400 eV screening cutoff) on 4 vCPUs (AMD EPYC), summing to 9.1 min.", "r²SCAN single point with band energies, 4 runs (5 atoms): from 3 s (144 k-points, bands at 12 k-points) to 8 s (576 k-points, bands at 1 k-point) on 4 vCPUs, summing to 21 s.", "r²SCAN DFPT permittivity and Born charges with their ground state (5 atoms, 196 k-points, 256-point k-mesh for the field's response in a reduced basis, 864-point k-mesh for the sum of the electric susceptibility): 56 s on 4 vCPUs (AMD EPYC).", "BSE@r²SCAN singlet and triplet excitons with their ground state and RPA screening, 5 runs (5 atoms): from 5 s (81 k-points, 9 valence and 4 conduction bands, 64 empty bands in the screening, 50 eV screening cutoff) to 56 s (405 k-points, 9 valence and 4 conduction bands, 64 empty bands in the screening, 50 eV screening cutoff) on 16 vCPUs, summing to 1.9 min.", "BSE@G₀W₀@r²SCAN singlet exciton with its quasiparticle energies and ground state (5 atoms, 192 k-points, 9 valence and 4 conduction bands, 182 empty bands in the screening, 100 eV screening cutoff): 5.4 min on 16 vCPUs (Intel Xeon).", "Together these used 2.6 vCPU-hours."]}}